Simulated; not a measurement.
{"formula": "SrLa2Co", "space_group": "R3m", "property": "a calculation that gave no result", "of": {"calculation": "magnetocrystalline anisotropy", "settings": {"functional": "r2SCAN", "self-consistent": false}}, "method": {"name": "magnetocrystalline anisotropy, for the crystal as relaxed in r²SCAN", "program": "dft"}, "notes": ["The remaining notes are on the crystal's structure and ground state.", "r²SCAN puts the magnetic metals Cr, Fe and Co too low in energy beside many of their compounds, so one that has been made can seem unstable, most of all where that element is among its competing phases.", "r²SCAN can give a metal moments that are too large, or that the real one lacks, and can choose the wrong order."], "caution": "The crystal's structure or ground state is in some doubt; see the notes after the results.", "structure": {"cell": {"a": 4.119, "c": 30.017}, "sites": [["Sr", "3a", 0, 0, 0], ["La", "3a", 0, 0, 0.2166], ["La", "3a", 0, 0, 0.4543], ["Co", "3a", 0, 0, 0.8362]], "relaxed_in": "r²SCAN", "starting_structure": "a calculated one from the Alexandria database"}, "ground_state": {"method": "r²SCAN", "program": "dft", "energy_above_hull_meV_per_atom": 79, "magnetic_order": "ferromagnetic", "kind_of_order_is_decided_in_this_method": false}, "notes_on_the_results": {"notes": ["The anisotropy is not settled, since the spins' response to spin–orbit coupling could not be solved.", "The remaining notes are on the crystal's structure and ground state.", "The magnetic order is undecided, since a rougher run with opposed spins, which are slight within the atomic spheres, ended near or below parallel spins and wasn't followed up."]}, "run_times": {"this_calculation": ["r²SCAN single point with force-theorem magnetic anisotropy, stopped by an error (4 atoms, 392 k-points, spin-polarised): 74 s on 16 vCPUs (AMD EPYC)."]}}